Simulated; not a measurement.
{"what": "The least recoil energy that knocks N off a surface, as in sputtering and in the ion step of plasma atomic layer etching", "surface": "bare Mo(110), then modified (added N: 12 in the cell, or 14.3 per nm²)", "kick": "It's given to the N atom, along the outward normal.", "series": "Other records change the material, its ending, the modifier, its coverage, the kicked atoms or the angle.", "method": "Born–Oppenheimer molecular dynamics in plane-wave PAW DFT, with r²SCAN in VASP, a cutoff of 400 eV and no dipole correction. It has a shifted 2×2 mesh, Gaussian smearing of 0.2 eV, whose free energy it follows, and the PAW files Mo and N.", "search": "The kicked atoms are given one common velocity, and the rest start still, at 0 K. Velocity Verlet moves them on VASP's forces, with no thermostat and a time step that keeps each move under about 0.1 Å. As bonds stretch, the electrons are solved again from spin-polarised starts, and a lower state is taken. A trial near the threshold then goes back to about where that state became the lower. The energy that it still gains is added to the outward motion of the kicked atoms and their ligands. A trial ends once the leading atom has turned back, or has come clear, with whatever it carries, by 2.5 Å more than the covalent radii's sum and at least 4 Å, or by 0.8 Å less once it's over the whole slab and pulled by under 0.2 eV/Å. One that does neither in 1.6 ps or 700 steps, or that nears the slab's next image, counts as not leaving. One that is clear counts as leaving if it has energy to spare. That is its kinetic energy along the normal, less the binding that remains and the numerical drift of the total energy, of which a hot molecule, or one with atoms that weren't kicked, is charged only its rise's share. The binding comes from the slab and the fragment calculated apart, each neutral and as it stands. Kicks are tried until one that takes it off and one that doesn't lie within 6%. That assumes that a stronger kick never does less, which can fail where the atom runs into others or can take them with it. Where that seemed likely, a weaker kick was tried too.", "limits": "This is one site and one direction, and counts only the first flight. What leaves is taken to be neutral, and the electrons stay in their lowest state that was found. Their total spin is free to change, which a real flight may be too quick for, and would then cost more. There are no vibrations, which would spread the threshold, and no spin–orbit coupling, which would lower it for a heavy open-shell atom. It isn't the ion energy at which sputtering begins, since an ion passes on only part of its energy, and that has to be turned outwards.", "check_against_measurements": "Three thresholds in r²SCAN were checked against electron-beam damage. A threshold's largest part is the energy to free an atom, which was checked by 24 elements' cohesive energies, without zero-point or spin–orbit terms. In r²SCAN those are a mean of 0.36 eV (6%) off, and the differences between elements 0.51 eV (25%), of which 94% have the right sign. The three thresholds meet the marks that were set beforehand, but those differences miss theirs, of 20%, so a comparison between elemental solids is rough. Its bonds to other elements weren't checked.", "slab": "Mo₆₀N₁₂, over 84 Å². The slab was cut from the bulk crystal, with 5 atomic layers. The lowest 2 are held at the bulk's places. The modified layer is the lowest, in r²SCAN+rVV10 in our DFT code, of those that learned potentials proposed after 21,572 trial structures. A plasma leaves a layer that is less ordered, and often thicker. Its lattice is r²SCAN+rVV10's, from our DFT code. Its free atoms were relaxed in r²SCAN in VASP, to a largest force of 0.04 eV/Å.", "threshold_in_r²SCAN": {"eV": 7.94, "between_eV": [7.936, 8.372], "found": "where the spare energy vanishes, by interpolation", "the_N_leaves_just_above_it_as": "N", "ratio_to_the_frozen_removal_energy": 1.16, "note": "After a kick of 7.936 eV, N comes clear, but too slowly along the normal to get away. It then still has 0.6 eV of sideways motion, and wasn't followed further, so it might bounce off, and a kick under this threshold remove it in the end."}, "the_kicked_atoms": {"about": "In r²SCAN, before the kick. Bonds are judged by distance, up to 1.25 times the covalent radii's sum, but none is counted between a compound's cations, and only one for an H on a non-metal. Bader's charges scatter by about 0.1 e between like atoms.", "kicked_mass_Da": 14.0, "depth_of_the_N_under_the_highest_atom_Å": 0.0, "bonds_to_the_rest_Å": {"N–Mo": [1.88, 1.89]}, "Bader_charges_e": {"the_kicked_N": -1.03, "mean_of_the_atoms_that_hold_it": {"Mo": 1.38}}}, "frozen_removal_energy": {"about": "The energy to take the kicked atoms far away with every atom frozen, theirs and the slab's, as single points on the r²SCAN structure. The slab and the free atoms are each neutral, and each the lowest that a few starting spins led to. The other methods start from r²SCAN's electronic states, and only rVV10 has long-range dispersion. Nothing relaxes, so it's more than a desorption energy.", "eV": {"r²SCAN": 6.84, "r²SCAN+rVV10": 6.91, "PBEsol": 7.61, "RPBE": 6.76}, "the_methods": "agree that it costs energy", "spread_eV": 0.85, "spread_%_of_r²SCAN's": 12.4, "moments_in_r²SCAN_μB": {"free N": 3, "the slab that is left": 1.36}, "note": "The slab that is left has 0.0 μB in PBEsol and 0.2 μB in RPBE."}, "trials_in_r²SCAN": [{"kick_eV": 7.936, "outcome": "N comes clear, but would fall back", "after_fs": 98, "steps_calculated": 55, "highest_rise_Å": 3.46, "kinetic_energy_along_the_normal_eV": 0.09, "binding_that_remains_eV": 0.08, "spare_eV": 0.0, "gained_by_changes_of_spin_state_eV": 0.03, "drift_of_the_total_energy_%_of_the_kick": 0.2}, {"kick_eV": 8.372, "outcome": "N leaves", "after_fs": 69, "steps_calculated": 48, "highest_rise_Å": 3.54, "kinetic_energy_along_the_normal_eV": 0.71, "binding_that_remains_eV": 0.08, "spare_eV": 0.61, "gained_by_changes_of_spin_state_eV": 0.03, "drift_of_the_total_energy_%_of_the_kick": 0.3}, {"kick_eV": 9.88, "outcome": "N leaves", "after_fs": 44, "steps_calculated": 42, "highest_rise_Å": 3.3, "kinetic_energy_along_the_normal_eV": 2.56, "binding_that_remains_eV": 0.1, "spare_eV": 2.45, "gained_by_changes_of_spin_state_eV": 0.03, "drift_of_the_total_energy_%_of_the_kick": 0.2}], "the_slowest_flight_that_left": {"about": "In r²SCAN, after the kick of 8.372 eV. The rise, the kinetic energy and the pull are along the normal, for the centre of mass of the kicked atoms with any ligands that hung on them, less any that have broken away. Their moment is that within the PAW spheres, which hold only part of it.", "columns": ["fs", "rise_Å", "kinetic_energy_eV", "the_cell's_potential_energy_eV", "pull_back_eV_per_Å", "moment_μB"], "rows": [[5.23, 0.53, 6.34, 2.03, 5.87, 0.0], [11.66, 1.06, 3.81, 4.37, 3.45, 1.07], [19.66, 1.58, 2.44, 5.47, 2.04, 1.42], [29.15, 2.07, 1.62, 6.07, 1.27, 1.65], [39.94, 2.54, 1.15, 6.48, 0.79, 1.76], [53.88, 3.05, 0.85, 6.76, 0.42, 1.84], [68.85, 3.54, 0.71, 6.9, 0.17, 1.89]], "hardest_pull_eV_per_Å": 6.03, "at_a_rise_of_Å": 0.71, "as_N_comes_clear": {"angle_from_the_normal_deg": 40, "kinetic_energy_of_its_sideways_motion_eV": 0.5, "kinetic_energy_of_the_slab_eV": 0.27, "largest_move_of_an_atom_of_the_slab_Å": 0.27}}, "least_energy_of_a_particle_that_could_give_the_kick": {"about": "By the kinematics of one elastic head-on collision, from the r²SCAN threshold. They hold only for one direct hit from behind the atom, as by an electron that has crossed a thin foil, and aren't thresholds for a plasma's ions.", "an_ion_eV": {"He": 11.5, "Ne": 8.2, "Ar": 10.3, "Kr": 16.2, "Xe": 22.8}, "an_electron_keV": 48.4}, "tests_of_the_method": {"The frozen removal energy in r²SCAN on a shifted 4×4 mesh": {"eV": 6.84, "difference_eV": 0.0, "difference_%": 0.0}, "The frozen removal energy in r²SCAN with harder or semicore PAW files at 600 eV": {"eV": 7.08, "difference_eV": 0.24, "difference_%": 3.5}}, "structure": {"about": "In Å, with atoms counted from 0.", "cell": [[10.428, 0.0, 0.0], [-3.792, 8.044, 0.0], [0.0, 0.0, 25.8]], "symbols": ["Mo", "Mo", "Mo", "Mo", "Mo", "Mo", "Mo", "Mo", "Mo", "Mo", "Mo", "Mo", "Mo", "Mo", "Mo", "Mo", "Mo", "Mo", "Mo", "Mo", "Mo", "Mo", "Mo", "Mo", "Mo", "Mo", "Mo", "Mo", "Mo", "Mo", "Mo", "Mo", "Mo", "Mo", "Mo", "Mo", "Mo", "Mo", "Mo", "Mo", "Mo", "Mo", "Mo", "Mo", "Mo", "Mo", "Mo", "Mo", "Mo", "Mo", "Mo", "Mo", "Mo", "Mo", "Mo", "Mo", "Mo", "Mo", "Mo", "Mo", "N", "N", "N", "N", "N", "N", "N", "N", "N", "N", "N", "N"], "positions": [[-0.474, 4.692, 2.0], [0.0, 7.373, 2.0], [1.422, 0.67, 2.0], [1.896, 3.352, 2.0], [2.37, 6.033, 2.0], [4.266, 2.011, 2.0], [4.74, 4.692, 2.0], [5.214, 7.373, 2.0], [6.636, 0.67, 2.0], [7.11, 3.352, 2.0], [-2.844, 6.033, 2.0], [-0.948, 2.011, 2.0], [0.948, 5.362, 4.223], [5.214, 0.0, 4.223], [2.844, 1.341, 4.223], [3.318, 4.022, 4.223], [3.792, 6.703, 4.223], [5.688, 2.681, 4.223], [6.162, 5.362, 4.223], [0.0, 0.0, 4.223], [8.058, 1.341, 4.223], [-1.896, 4.022, 4.223], [-1.422, 6.703, 4.223], [0.474, 2.681, 4.223], [2.384, 6.03, 6.466], [6.621, 0.683, 6.468], [4.27, 1.992, 6.49], [4.717, 4.665, 6.408], [5.206, 7.438, 6.403], [7.12, 3.362, 6.413], [-2.84, 6.03, 6.411], [1.435, 0.658, 6.459], [-0.958, 2.025, 6.44], [-0.464, 4.697, 6.458], [0.013, 7.348, 6.462], [1.89, 3.342, 6.442], [3.882, 6.642, 8.647], [8.04, 1.323, 8.617], [5.692, 2.729, 8.742], [6.116, 5.492, 8.427], [0.03, 0.031, 8.755], [-1.918, 3.961, 8.807], [-1.397, 6.64, 8.658], [2.813, 1.299, 8.702], [0.447, 2.691, 8.614], [0.965, 5.288, 8.775], [5.283, -0.035, 8.71], [3.341, 3.99, 8.676], [4.682, 4.653, 10.925], [-0.826, 1.819, 10.869], [7.367, 3.324, 11.56], [-2.902, 6.102, 10.812], [1.329, 0.705, 12.241], [-0.358, 4.447, 11.093], [-1.26, 6.338, 13.091], [3.429, -0.709, 10.847], [2.056, 3.141, 10.997], [2.095, 5.976, 11.05], [7.311, 0.314, 10.909], [4.652, 1.837, 10.893], [8.012, 1.556, 12.166], [0.493, 5.942, 12.332], [-3.709, 7.952, 10.916], [4.123, 6.559, 10.789], [5.459, 3.096, 12.081], [-2.156, 4.746, 12.469], [-3.706, 4.319, 9.963], [2.987, 4.477, 12.031], [-2.041, 7.882, 13.859], [0.496, 2.615, 12.154], [5.373, -0.022, 10.977], [2.71, 1.206, 10.824]], "held_atoms": [0, 1, 2, 3, 4, 5, 6, 7, 8, 9, 10, 11, 12, 13, 14, 15, 16, 17, 18, 19, 20, 21, 22, 23], "kicked_atoms": [68], "direction_of_the_kick": [0, 0, 1], "moves_of_over_0.2_Å_by_the_end_of_the_trial_at_8.372_eV": {"Mo 54": [-0.09, 0.12, 0.23], "N 65": [-0.08, 0.18, 0.06], "N 68": [0.68, -1.21, 3.54]}}, "run_times": ["r²SCAN relaxation in VASP (72 atoms): 1,595 s on 32 vCPUs (AMD EPYC).", "single point in VASP (r²SCAN), 9 runs (71 to 72 atoms): 302 to 3,225 s each on 32 vCPUs (AMD EPYC, Intel Xeon).", "single points of a free atom or molecule in VASP, in several spin states (r²SCAN), 2 runs (1 atoms): 18 to 43 s each on 16 vCPUs (AMD EPYC, Intel Xeon).", "a leg of a r²SCAN trajectory in VASP, 8 runs (72 atoms): 2,132 to 6,579 s each on 32 vCPUs (AMD EPYC, Intel Xeon).", "single points in VASP (r²SCAN, r²SCAN+rVV10, PBEsol, RPBE), 2 runs (71 to 72 atoms): 357 to 1,841 s each on 32 vCPUs (AMD EPYC, Intel Xeon).", "single points of a free atom or molecule in VASP, in several spin states (r²SCAN, r²SCAN+rVV10, PBEsol, RPBE) (1 atoms): 28 s on 16 vCPUs (AMD EPYC).", "r²SCAN single point in VASP, with Bader's charges by critic2 (72 atoms): 214 s on 32 vCPUs (AMD EPYC)."]}